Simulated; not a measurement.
{"formula": "SrCaLa2S4", "space_group": "P2/m", "property": "plasma frequency and Fermi velocity", "method": {"name": "r²SCAN+rVV10", "program": "The DFT code and BoltzTraP2 26.3.1", "known_error": "In our tests on 28 metals, its plasma frequencies missed the measured ones by 13% in the median and were mostly too high, most of all in the magnets Fe and FeSn, at 1.7 and 2.6 times the measured."}, "notes": ["BoltzTraP2 interpolated the bands from 2124 irreducible k-points. The sums over the Fermi surface are at 300 K, without spin–orbit coupling. The plasma frequency is Drude's, unscreened. All electrons are taken to have one mean free path λ, which isn't calculated. Correlations that make electrons heavier are left out."], "values": {"plasma_frequency_eV": 3.81, "rms_fermi_velocity_1e5_m_per_s": 5.88, "resistivity_times_mean_free_path_1e-16_ohm_m2": 20.9, "lowest_plasma_frequency_eV": 3.33, "highest_plasma_frequency_eV": 4.1, "resistivity_times_mean_free_path_along_best_axis_1e-16_ohm_m2": 18.5, "resistivity_times_mean_free_path_along_worst_axis_1e-16_ohm_m2": 25.9}, "structure": {"cell": {"a": 7.134, "b": 4.114, "c": 7.228, "beta": 109.2}, "sites": [["Sr", "1a", 0, 0, 0], ["Ca", "1e", 0.5, 0.5, 0], ["La", "1f", 0, 0.5, 0.5], ["La", "1g", 0.5, 0, 0.5], ["S", "2m", 0.2589, 0, 0.7571], ["S", "2n", 0.2556, 0.5, 0.2479]], "relaxed_in": "r²SCAN+rVV10", "starting_structure": "a calculated one from the Alexandria database"}, "ground_state": {"method": "r²SCAN+rVV10", "program": "dft", "energy_above_hull_meV_per_atom": 63, "magnetic_order": "none"}, "notes_on_the_results": {"notes": ["The plasma frequency is 4.10 eV at 2° from a, 3.97 along b and 3.33 at 2° from the normal to the ab plane, with a root mean square of 3.81. On their own k-mesh, these sums have 0.40 states per eV and atom at the Fermi level.", "The resistivity times λ is 18.5 × 10⁻¹⁶ Ω m² at 2° from a, 19.8 along b and 25.9 at 2° from the normal to the ab plane, with a harmonic mean of 20.9."]}, "run_times": {"this_property": ["r²SCAN+rVV10 single point with band energies, 7 runs (8 atoms, 240 k-points): from 8 s (bands at 113 k-points) to 45 s (bands at 2,124 k-points) on 16 vCPUs, summing to 2.2 min.", "BoltzTraP2, band interpolation and Boltzmann transport, 4 runs (8 atoms, 4 bands): from 4 s (113 irreducible k-points) to 32 s (2,124 irreducible k-points) on 4 vCPUs (AMD EPYC), summing to 47 s.", "Together these used 38 vCPU-minutes."]}}